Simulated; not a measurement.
{"formula": "LaN", "space_group": "Pmmn", "property": "effective masses", "method": {"name": "r²SCAN without spin–orbit coupling or phonons, as the bare bands' conductivity masses, averaged over each edge's carriers at 300 K", "program": "The DFT code and BoltzTraP2 26.3.1"}, "notes": ["A carrier's mass is the harmonic mean over directions.", "The distance to the next band is the least at one k-point, among the states within 0.1 eV of the edge.", "Coordinates of k are in the reciprocal axes of the conventional cell.", "The remaining notes are on the crystal's structure and ground state.", "A real form can lie above another if it is made at high pressure or temperature. DFT can also misrank two forms, as r²SCAN puts rutile above anatase, and hcp Co above bcc."], "caution": "Some of these results are doubtful; see the notes after them.", "structure": {"origin_choice": 2, "cell": {"a": 3.761, "b": 5.29, "c": 3.759}, "sites": [["La", "2a", 0.25, 0.25, 0.2437], ["N", "2b", 0.25, 0.75, 0.2181]], "relaxed_in": "r²SCAN", "starting_structure": "a calculated one from the Alexandria database"}, "values": {"electron_mass_mₑ": 0.38, "electron_masses_by_direction_mₑ": {"along b": 0.26, "along a": 0.37, "along c": 0.8}, "electron_density_of_states_mass_mₑ": 0.67, "effective_density_of_conduction_states_at_300_K_per_cm3": 1.4e+19, "conduction_bottom_at": "near k = (0.42, 0, 0.5)", "distance_to_the_next_conduction_band_eV": 0.09, "hole_mass_mₑ": 0.74, "hole_masses_by_direction_mₑ": {"along a": 0.58, "along c": 0.73, "along b": 1.1}, "hole_density_of_states_mass_mₑ": 2.0, "effective_density_of_valence_states_at_300_K_per_cm3": 6.9e+19, "valence_top_at": "zone-boundary point k = (0.5, 0, 0.5)", "distance_to_the_next_valence_band_eV": 0.0}, "ground_state": {"method": "r²SCAN", "program": "dft", "energy_above_hull_meV_per_atom": 11, "magnetic_order": "none"}, "notes_on_the_results": {"notes": ["Two bands meet at the valence top, to within 5 meV.", "The gap of these bands, 0.33 eV, is well under HSE06's with spin–orbit coupling, 0.83, so a light band's mass is probably too light.", "The remaining notes are on the crystal's structure and ground state.", "The crystal lies 11 meV per atom above another structure of this formula, one from our own calculations in space group I4mm.", "In r²SCAN, a gap as narrow as this crystal's is often half the real one, or less."], "on_the_method": {"known_error": "These bands' gap is far from HSE06's, which our tests don't cover, and a light band's mass can then be off by a factor of two or more."}}, "run_times": {"this_property": ["r²SCAN single point with band energies, 6 runs (4 atoms, 280 k-points): from 6 s (bands at 1 k-point) to 13 s (bands at 320 k-points) on 4 vCPUs (AMD EPYC), summing to 55 s.", "BoltzTraP2, band interpolation and Boltzmann transport (4 atoms, 8 bands, 614 irreducible k-points): 8 s on 4 vCPUs (AMD EPYC).", "Together these used 4.2 vCPU-minutes."]}}